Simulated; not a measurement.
{"formula": "Ca8AuAs5", "space_group": "I-4", "property": "relaxed structure and formation energy", "method": {"name": "r²SCAN+rVV10", "program": "dft"}, "notes": ["A learned potential took the relaxation's first steps, and DFT finished it. No distortion of lower symmetry was looked for, except any that an order of spins or orbitals brings, so the crystal may be unstable against one.", "The values with spin–orbit coupling rest on a further run, with no atom moved. All the others leave it out.", "The hull is built from a list of measured and predicted phases of these elements, in the same method. Most of those were relaxed by a learned potential and then loosely by DFT, which in a few left the potential's cell as it was.", "In our tests the cohesive energies of 22 transition metals missed by 0.4 eV per atom on average, and a compound carries its elements' errors in proportion.", "A label such as Ca1 counts that element's sites, in the structure's order.", "The formation energy is relative to fcc Ca, fcc Au and grey As.", "Our list of phases has no other structure of this formula, so none was compared.", "The gap in r²SCAN+rVV10 is typically 20 to 30% too narrow, by our tests.", "With spin–orbit coupling a gap in r²SCAN+rVV10 is usually too narrow, so it needn't be nearer the real one than the gap without."], "values": {"formation_energy_eV_per_atom": -1.319, "energy_above_hull_meV_per_atom": 0, "cohesive_energy_eV_per_atom": 3.95, "band_gap_eV": 1.18, "gap_is_direct": false, "least_direct_gap_eV": 1.36, "density_g_per_cm3": 4.19, "volume_Å3_per_atom": 25.26, "magnetic_order": "none", "formation_energy_with_spin_orbit_eV_per_atom": -1.313, "band_gap_with_spin_orbit_eV": 0.87, "least_direct_gap_with_spin_orbit_eV": 1.1, "dimensions_of_bonding": 3, "is_polar": false, "nearest_neighbours_Å": {"Ca–As": 2.9, "Ca–Au": 3.08}, "neighbours": {"Ca1": "5 As at 2.93 to 3.20 Å and 1 Au at 3.08 Å", "Ca2": "5 As at 2.90 to 3.33 Å and 1 Au at 3.33 Å", "Au": "8 Ca (4 at 3.08 and 4 at 3.33 Å)", "As1": "8 Ca (4 at 2.92 and 4 at 3.15 Å)", "As2": "8 Ca at 2.90 to 3.33 Å"}, "shortest_distances_of_other_pairs_Å": {"Ca–Ca": 3.27}, "lowest_mixture_of_other_formulas": [{"formula": "Ca3As2", "space_group": "Pnma", "share_of_atoms": 0.893, "formation_energy_eV_per_atom": -1.382, "structure_is_from": "our own calculations"}, {"formula": "CaAu2", "space_group": "Imma", "share_of_atoms": 0.107, "formation_energy_eV_per_atom": -0.723, "structure_is_from": "the Materials Project"}], "energy_above_that_mixture_meV_per_atom": -8}, "structure": {"cell": {"a": 8.938, "c": 8.854}, "sites": [["Ca", "8g", 0.0729, 0.3324, 0.9462], ["Ca", "8g", 0.072, 0.1877, 0.3161], ["Au", "2a", 0, 0, 0], ["As", "2c", 0, 0.5, 0.25], ["As", "8g", 0.1342, 0.2514, 0.6315]], "relaxed_in": "r²SCAN+rVV10", "before_relaxation": {"source": "a guess, made by putting other elements into another crystal's structure, and relaxing or resizing it with learned potentials", "space_group": "I-4", "cell": {"a": 8.989, "c": 8.893}, "sites": [["Ca", "8g", 0.0712, 0.3319, 0.9477], ["Ca", "8g", 0.0731, 0.1874, 0.316], ["Au", "2a", 0, 0, 0], ["As", "2c", 0, 0.5, 0.25], ["As", "8g", 0.1336, 0.2499, 0.6322]]}}, "notes_on_the_results": {"notes": ["Through its 5 As, Ca1 shares faces with 3 Ca, edges with 5 Ca, and corners with 16 Ca (Ca–As–Ca 91 to 164°). Through its 5 As, Ca2 shares faces with 2 Ca, edges with 8 Ca, and corners with 13 Ca (Ca–As–Ca 97 to 164°). That count leaves out Au.", "The relaxed crystal is itself among the listed phases, one built by analogy with a form of Ca₈AuBi₅.", "No moments survive from a start with parallel spins.", "The band gap is indirect, from Γ to a point near k = (0.54, 0.04, 0.28). The least direct gap lies at a point near k = (0.5, 0, 0.22). Here k is in the reciprocal axes of the conventional cell."], "on_the_method": {"known_error": "On compounds with a large volume per atom in our tests, it missed measured formation enthalpies by 0.06 eV per atom and volumes by 1.7% on average. Its competing phases and elements may have used any of our builds. Put on one zero, their energies agreed within 0.13 meV per atom in nine of ten, but about one magnetic run in fifty ended in another state."}}, "run_times": {"relaxation_and_ground_state": ["The learned potential PET-MAD, first guess at the structure, which DFT may not use (14 atoms): 14 s on 4 vCPUs (AMD EPYC).", "r²SCAN+rVV10 single point, 3 runs (14 atoms): from 11 s (3×3×3 k-mesh) to 25 s (108 k-points) on 4 vCPUs (AMD EPYC), summing to 57 s.", "r²SCAN+rVV10 relaxation (14 atoms, 3×3×3 k-mesh, 5 steps): 9 s on 16 vCPUs (AMD EPYC).", "r²SCAN+rVV10 single point with band energies, 2 runs (14 atoms, 3×3×3 k-mesh): 15 s (bands at 34 k-points) and 17 s (bands at 45 k-points) on 16 vCPUs (AMD EPYC).", "r²SCAN+rVV10+SOC single point with band energies, 2 runs (14 atoms, 3×3×3 k-mesh): 18 s (bands at 13 k-points) and 20 s (with a search for the band edges over many further k-points) on 16 vCPUs (AMD EPYC).", "Together these used 26 vCPU-minutes."]}}